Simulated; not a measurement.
{"formula": "CuN2F2", "space_group": "C2/m", "property": "electronic permittivity and Born charges", "method": {"name": "HSE06 perturbation theory, with the ions held, on the structure from r²SCAN+rVV10, in its magnetic order and averaged over that order's domains", "program": "dft", "known_error": "In our tests of HSE06 on 15 magnetic insulators, beside four in which it gave no value or didn't finish, the electronic permittivity was typically 6% from the measured one, and no crystal's mean error was much over 10%, except in two compounds of Eu, whose values were 20 and 51% too high, but no tested crystal was made of layers or chains."}, "notes": ["The indices and the reflectance, at normal incidence, hold well below the gap and above the vibrations, and the polarisability is by Clausius and Mossotti's relation. A single permittivity is a mean over directions, and the single index and the reflectance follow from the mean electronic permittivity. The principal indices are listed lowest first, and the birefringence is their spread.", "Tensors have x along a and y in the plane of a and b, and a Born tensor is that of the atom at its site's listed position, with a row for each direction of the field.", "The structure's stability wasn't tested in HSE06.", "The remaining notes are on the crystal's structure and ground state.", "Without a U, the gap in r²SCAN+rVV10 of a compound with moments on an open d shell can be several times too narrow.", "r²SCAN+rVV10 can choose the wrong magnetic order, or give one to a crystal that really has none."], "values": {"electronic_permittivity": 2.11, "refractive_index": 1.45, "principal_refractive_indices": [1.422, 1.436, 1.502], "birefringence": 0.08, "reflectance_below_the_gap": 0.034, "electronic_polarisability_Å3_per_formula_unit": 4.43, "electronic_permittivity_tensor": [[2.05, 0, -0.02], [0, 2.26, 0], [-0.02, 0, 2.03]], "born_charges_e": [{"site": "Cu", "mean": 2.03, "tensor": [[1.96, 0, 0.04], [0, 2.69, 0], [0.12, 0, 1.45]]}, {"site": "N", "mean": 0.0, "tensor": [[0.01, 0, 0.01], [0, 0, 0], [0.01, 0, -0.01]]}, {"site": "F", "mean": -1.02, "tensor": [[-0.99, 0, -0.03], [0, -1.35, 0], [-0.08, 0, -0.71]]}]}, "structure": {"cell": {"a": 6.167, "b": 2.944, "c": 7.69, "beta": 101.22}, "sites": [["Cu", "2a", 0, 0, 0], ["N", "4i", 0.0214, 0, 0.4343], ["F", "4i", 0.3351, 0, 0.8794]], "relaxed_in": "r²SCAN+rVV10", "starting_structure": "a calculated one from the Alexandria database"}, "ground_state": {"method": "r²SCAN+rVV10", "program": "dft", "energy_above_hull_meV_per_atom": 73, "magnetic_order": "antiferromagnetic"}, "notes_on_the_results": {"notes": ["Light that passes straight through the layers has indices of 1.433 and 1.502, which differ by 0.069."]}, "run_times": {"this_property": ["HSE06 single point (20 atoms, 20 k-points, spin-polarised): 39 s on 16 vCPUs (Intel Xeon).", "HSE06 DFPT permittivity and Born charges with their ground state (20 atoms, 20 k-points, further k-points of its own for the field's response, spin-polarised): 7.2 min on 32 vCPUs (Intel Xeon).", "Together these used 4.0 vCPU-hours."]}}